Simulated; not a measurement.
{"formula": "C5H11MnNO6", "space_group": "Cc", "property": "refractive index and optical absorption", "method": {"name": "r²SCAN+U+rVV10 by independent particles, moved to HSE06's gap, without excitons, local fields, phonons or spin–orbit coupling", "program": "dft", "known_error": "We have no test on magnets, and in our tests on 54 other crystals with direct gaps over 1.2 eV, it missed the refractive index measured below the gap by 3% on average."}, "notes": ["In a magnet one shift for all transitions is crude, and those within an ion's own shell, which colour many such crystals, are missing.", "The onsets share the error of HSE06's gap. We have no test on such salts of divalent manganese, and in our tests on ten ionic halides without moments, to which it gave 4 to 6 eV, HSE06 was 1.1 to 2.6 eV narrower than the measured band gap.", "The remaining notes are on the crystal's structure and ground state.", "In our tests on oxides of divalent Mn or Ni, the gap in r²SCAN with a U was mostly too narrow, by up to 1.8 eV.", "r²SCAN+U+rVV10 can choose the wrong magnetic order, or give one to a crystal that really has none."], "caution": "Some of these results are doubtful; see the notes after them.", "values": {"refractive_index_at_long_wavelengths": 1.56, "electronic_permittivity": 2.43, "refractive_index_at_589_nm": 1.57, "refractive_index_at_589_nm_by_polarisation": {"at 52° from c": 1.54, "at 20° from a": 1.58, "along b": 1.6}, "birefringence_at_long_wavelengths": 0.051, "birefringence_at_589_nm": 0.053, "abbe_number": 56, "onset_of_direct_absorption_at_1_per_μm_eV": 5.25, "onset_above_band_gap_eV": 0.29, "onset_of_direct_absorption_at_10_per_μm_eV": 6.7, "direct_absorption_at_589_nm_per_μm": 0, "efficiency_of_an_ideal_solar_cell_0.5_μm_thick_by_direct_absorption_percent": 0.0}, "structure": {"cell": {"a": 14.338, "b": 8.312, "c": 8.729, "beta": 121.81}, "sites": [["N", "4a", 0.0028, 0.1977, 0.0046], ["H", "4a", 0.0105, 0.3927, 0.8585], ["H", "4a", 0.0525, 0.336, 0.5162], ["H", "4a", 0.0622, 0.2074, 0.8313], ["H", "4a", 0.1118, 0.1677, 0.2836], ["H", "4a", 0.1128, 0.3624, 0.1963], ["H", "4a", 0.1756, 0.1969, 0.1569], ["H", "4a", 0.269, 0.0425, 0.0268], ["H", "4a", 0.2955, 0.4369, 0.4444], ["H", "4a", 0.4169, 0.2626, 0.2247], ["H", "4a", 0.4407, 0.253, 0.5184], ["H", "4a", 0.4903, 0.4264, 0.4873], ["Mn", "4a", 0.3014, 0.2514, 0.7652], ["C", "4a", 0.0534, 0.2031, 0.5175], ["C", "4a", 0.1083, 0.2333, 0.1729], ["C", "4a", 0.2645, 0.4752, 0.0024], ["C", "4a", 0.3287, 0.0281, 0.5114], ["C", "4a", 0.4974, 0.2367, 0.3425], ["O", "4a", 0.1437, 0.1317, 0.6011], ["O", "4a", 0.2504, 0.3331, 0.9453], ["O", "4a", 0.2456, 0.4752, 0.6193], ["O", "4a", 0.3562, 0.1644, 0.5872], ["O", "4a", 0.3653, 0.0299, 0.921], ["O", "4a", 0.4619, 0.3683, 0.9331]], "relaxed_in": "r²SCAN+U+rVV10 (U = 1.7 eV on Mn)", "starting_structure": "a measured one from the Crystallography Open Database"}, "ground_state": {"method": "r²SCAN+U+rVV10", "program": "dft", "energy_above_hull_meV_per_atom": 120, "magnetic_order": "antiferromagnetic"}, "notes_on_the_results": {"notes": ["Every transition is moved up by 1.26 eV, which makes the least direct gap 4.97 eV, as in HSE06. That is also its band gap, to within 0.02 eV.", "The transition across r²SCAN+U+rVV10's least direct gap, at Γ, is forbidden or nearly so: its Kane energy 2|p|²/m is under 0.01 eV. The first transition at that point whose mean Kane energy is 1 eV or more lies 2.90 eV higher.", "Some polarisation reaches 1 per μm at 5.13 eV, but from 5.74 to 6.41 eV none does, and only at 6.55 eV do they all. The first polarisation lies at 6° from c and the last at 14° from a, 50° apart. In between, the strongest absorption falls back to 0.00 per μm, at 6.00 eV.", "Up to 12 eV, the mean ε₂, smoothed by 0.1 eV, has peaks of 1.2 at 7.2 eV, 2.0 at 8.0 eV, 1.4 at 10.0 eV and 1.8 at 11.4 eV.", "A weaker band lies below the main absorption, and the onset at 1 per μm may be either's.", "The remaining notes are on the crystal's structure and ground state.", "In rougher runs, whose k-points may differ, another magnetic order lies only 2.3 meV per Mn above the one that is given, and has a gap in r²SCAN+U+rVV10 that is about 0.4 eV narrower."]}, "run_times": {"this_property": ["HSE06 single point with band energies (48 atoms, 16 k-points, bands at 4 k-points, spin-polarised): 77 s on 16 vCPUs (AMD EPYC).", "r²SCAN+U+rVV10 single point with independent-particle optics (48 atoms, 96 k-points, 48-point k-mesh for the optics, 208 bands, k·p interpolation between the k-points, spin-polarised): 2.6 min on 16 vCPUs (AMD EPYC).", "r²SCAN+U+rVV10 single point with independent-particle optics (48 atoms, 96 k-points, 1 k-point for the optics, 81 empty bands, spin-polarised): 2.6 min on 16 vCPUs (AMD EPYC).", "Together these used 1.7 vCPU-hours."]}}